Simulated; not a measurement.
{"formula": "Yb", "space_group": "P6_3/mmc", "property": "electric field gradients and quadrupole couplings", "method": {"name": "r²SCAN", "program": "dft", "known_error": "In our tests on 74 crystals, 83 quadrupole couplings of various elements lay typically 10% from the measured ones, and within 25% four times in five, though small ones can be far off."}, "notes": ["The gradients are for atoms at rest. Vzz is the tensor's principal value of largest size, in 10²¹ V/m², and η its asymmetry.", "Nothing at Yb counts as a value, since the f shell may be partly filled, and this calculation can't be relied on for which of its orbitals are filled.", "Spin–orbit coupling is left out, which can move the gradients at and beside Yb. In our tests it moved some heavy elements' by next to nothing, and Bi's in Bi₂Se₃ by over half.", "The remaining notes are on the crystal's structure and ground state.", "A real form can lie above another if it is made at high pressure or temperature. DFT can also misrank two forms, as r²SCAN puts rutile above anatase, and hcp Co above bcc.", "r²SCAN binds trivalent Yb too weakly, by about 0.6 eV for each Yb atom beyond its usual error, and divalent YbCl₂ by 0.4, in our tests against measurement. It also puts Yb's filled 4f levels too high, which narrows the gap of a compound of divalent Yb or closes it."], "caution": "The crystal's structure or ground state is in some doubt; see the notes after the results.", "structure": {"cell": {"a": 3.657, "c": 6.03}, "sites": [["Yb", "2c", "1/3", "2/3", 0.25]], "relaxed_in": "r²SCAN", "starting_structure": "a measured one from the Crystallography Open Database"}, "values": {"sites": null}, "ground_state": {"method": "r²SCAN", "program": "dft", "energy_above_hull_meV_per_atom": 28, "magnetic_order": "none"}, "notes_on_the_results": {"notes": ["At Yb, Vzz = −2.10 along c and η = 0.", "The remaining notes are on the crystal's structure and ground state.", "Its volume ends 16% smaller than in the measured structure from which it began, which is beyond the usual error.", "The crystal lies 28 meV per atom above another structure of this formula, one from the Materials Project in space group Im-3m.", "Spin–orbit coupling takes the ground state's density of states at the Fermi level from 1.11 to 4.49 per eV per atom. So large a change may come from a sharp peak, and is then unreliable."]}, "run_times": {"this_property": ["r²SCAN single point with electric field gradients, 2 runs (2 atoms): 43 s (6,776 k-points) and 85 s (18,259 k-points) on 4 vCPUs (AMD EPYC)."]}}